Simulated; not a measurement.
{"formula": "Rb3H6TeO6Cl3", "space_group": "R-3c", "property": "Bader charges", "method": {"name": "r²SCAN, with Bader's analysis of the density", "program": "our DFT code", "known_error": "In our tests on over 100 crystals, our DFT code's and VASP's mean charges of an element differed by 0.01 e in the median, and by about 0.3 e at most, in perchlorates, where our DFT code's match a calculation with all the electrons."}, "notes": ["A Bader charge is not an oxidation state: in a salt it's usually smaller, and in an alloy it also counts how the atoms share the space.", "Our own script averages the atoms' charges, and gives any maximum of the density on a bond between two like atoms of a non-metal or metalloid to those atoms.", "The values leave out spin–orbit coupling.", "The remaining notes are on the crystal's structure and ground state.", "The gap in r²SCAN is typically 20 to 30% too narrow, by our tests."], "structure": {"cell": {"a": 14.614, "c": 10.533}, "sites": [["Rb", "18e", 0.4539, 0, 0.25], ["H", "36f", 0.0599, 0.1459, 0.3469], ["Te", "6b", 0, 0, 0], ["Cl", "18e", 0.2349, 0, 0.25], ["O", "36f", 0.022, 0.1197, 0.8995]], "relaxed_in": "r²SCAN", "starting_structure": "a calculated one from the Materials Project"}, "values": {"mean_charges_e": {"Rb": 0.88, "H": 0.61, "Te": 3.48, "Cl": -0.81, "O": -1.23}, "mean_basin_volumes_Å3": {"Rb": 28.5, "H": 1.9, "Te": 8.5, "Cl": 36.7, "O": 17.5}}, "ground_state": {"method": "r²SCAN", "program": "our DFT code", "energy_above_hull_meV_per_atom": 0, "magnetic_order": "none"}, "run_times": {"this_property": ["Our DFT code, r²SCAN single point with Bader charges (38 atoms, 4×4×4 k-mesh): 14 s on 16 vCPUs (AMD EPYC)."]}}